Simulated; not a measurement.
{"formula": "La3Pd8Cu", "space_group": "R3m", "property": "relaxed structure and formation energy", "method": {"name": "r²SCAN", "program": "dft", "known_error": "On alloys and other crystals with few anions or none in our tests, it missed measured formation enthalpies by 0.05 eV per atom and volumes by 1.5% on average. Its competing phases and elements may have used any of our builds. Put on one zero, their energies agreed within 0.13 meV per atom in nine of ten, but about one magnetic run in fifty ended in another state."}, "notes": ["A learned potential took the relaxation's first steps, and DFT finished it. No distortion of lower symmetry was looked for, except any that an order of spins or orbitals brings, so the crystal may be unstable against one.", "The hull is built from a list of measured and predicted phases of these elements, in the same method. Most of those were relaxed by a learned potential and then loosely by DFT, which in a few left the potential's cell as it was.", "In our tests the cohesive energies of 22 transition metals missed by 0.4 eV per atom on average, and a compound carries its elements' errors in proportion.", "The states at the Fermi level are averaged over about 0.1 eV.", "A label such as La1 counts that element's sites, in the structure's order.", "The formation energy is relative to double hcp La, fcc Pd (ferromagnetic in r²SCAN, unlike the real metal; the moments lower that metal by about 10 meV per Pd atom) and fcc Cu.", "Our list of phases has no other structure of this formula, so none was compared."], "values": {"formation_energy_eV_per_atom": -0.696, "energy_above_hull_meV_per_atom": 81, "cohesive_energy_eV_per_atom": 4.74, "band_gap_eV": 0.0, "states_at_fermi_level_per_eV_per_atom": 0.33, "unenhanced_sommerfeld_coefficient_mJ_per_K2_per_mol_of_atoms": 0.77, "density_g_per_cm3": 9.61, "volume_Å3_per_atom": 19.18, "magnetic_order": "none", "dimensions_of_bonding": 3, "is_polar": true, "nearest_neighbours_Å": {"Pd–Pd": 2.7, "Pd–Cu": 2.75, "La–Pd": 2.98}, "neighbours": {"La1": "12 Pd (3 at 2.99, 3 at 3.16 and 6 at 3.34 Å), 3 Cu at 3.16 Å and 1 La at 3.54 Å", "La2": "12 Pd (6 at 3.17, 3 at 3.21 and 3 at 3.27 Å) and 4 La (1 at 3.54 and 3 at 3.56 Å)", "La3": "12 Pd (6 at 2.98, 3 at 3.31 and 3 at 3.64 Å), 1 Cu at 3.42 Å and 3 La at 3.56 Å", "Pd1": "6 Pd (3 at 2.71 and 3 at 2.74 Å), 3 Cu at 3.15 Å and 3 La at 3.16 Å", "Pd2": "6 Pd (3 at 2.74 and 3 at 2.75 Å) and 6 La (3 at 3.21 and 3 at 3.31 Å) [icosahedron]", "Pd3": "6 Pd at 2.72 to 2.75 Å, 1 Cu at 2.75 Å and 5 La (2 at 3.17, 2 at 3.34 and 1 at 3.64 Å) [icosahedron]", "Pd4": "6 Pd at 2.70 to 2.75 Å, 4 La (2 at 2.98, 1 at 2.99 and 1 at 3.27 Å) and 2 Cu at 3.51 Å [distorted icosahedron]", "Cu": "12 Pd (3 at 2.75, 3 at 3.15 and 6 at 3.51 Å) and 4 La (3 at 3.16 and 1 at 3.42 Å)"}, "lowest_mixture_of_other_formulas": [{"formula": "La4Pd12Cu", "space_group": "Im-3m", "share_of_atoms": 0.784, "formation_energy_eV_per_atom": -0.788, "structure_is_by_analogy": true}, {"formula": "La3Pd5", "space_group": "Fdd2", "share_of_atoms": 0.142, "formation_energy_eV_per_atom": -0.879, "structure_is_by_analogy": true}, {"formula": "LaPd2Cu3", "space_group": "Cmmm", "share_of_atoms": 0.074, "formation_energy_eV_per_atom": -0.465, "structure_is_by_analogy": true}], "energy_above_that_mixture_meV_per_atom": 81}, "structure": {"cell": {"a": 5.447, "c": 26.866}, "sites": [["La", "3a", 0, 0, 0], ["La", "3a", 0, 0, 0.1317], ["La", "3a", 0, 0, 0.5271], ["Pd", "3a", 0, 0, 0.3216], ["Pd", "3a", 0, 0, 0.8222], ["Pd", "9b", 0.167, 0.833, 0.405], ["Pd", "9b", 0.1682, 0.8318, 0.9055], ["Cu", "3a", 0, 0, 0.6545]], "relaxed_in": "r²SCAN", "before_relaxation": {"source": "a calculated one from the Alexandria database", "space_group": "R3m", "cell": {"a": 5.494, "c": 27.056}, "sites": [["La", "3a", 0, 0, 0], ["La", "3a", 0, 0, 0.1316], ["La", "3a", 0, 0, 0.5264], ["Pd", "3a", 0, 0, 0.3213], ["Pd", "3a", 0, 0, 0.8219], ["Pd", "9b", 0.1671, 0.8329, 0.4047], ["Pd", "9b", 0.1682, 0.8318, 0.9052], ["Cu", "3a", 0, 0, 0.652]]}}, "notes_on_the_results": {"notes": ["No lower state came from starting with parallel spins."]}, "run_times": {"relaxation_and_ground_state": ["The learned potential PET-MAD, first guess at the structure, which DFT may not use (12 atoms): 11 s on 4 vCPUs (AMD EPYC).", "r²SCAN single point, 5 runs (12 atoms): from 23 s (196 k-points, light settings) to 62 s (500 k-points) on 4 vCPUs (Intel Xeon), summing to 3.2 min.", "r²SCAN relaxation (12 atoms, 196 k-points, 5 steps): 15 s on 16 vCPUs (Intel Xeon).", "r²SCAN single point with band energies (12 atoms, 196 k-points, bands at 98 k-points): 32 s on 16 vCPUs (Intel Xeon).", "Together these used 26 vCPU-minutes."]}}